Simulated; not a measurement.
{"material": "amorphous Ta₄₄Ti₃₀Si₂₁La₅ oxide", "family": "optical oxide films and glasses", "design": {"base": "Ta", "second": "La", "second_percent": 5, "third": "Ti", "third_percent": 30, "fourth": "Si", "fourth_percent": 21}, "nominal_atomic_percent": {"La": 1.56, "O": 68.7, "Si": 6.57, "Ta": 13.77, "Ti": 9.39}, "method": "One cell of this glass, which learned potentials quenched from the melt and DFT then relaxed. One cell's values scatter about the glass's. Springs kept the hot anions from pairing. So fast a quench leaves more disorder than a real glass has, and the composition may really crystallise or unmix. VASP then calculated the cells in r²SCAN+rVV10 at one k-point, without spin. A cell counts as relaxed if no force is over 0.15 eV/Å. A learned potential proposes how the ions follow a strain or a field, and directions in which it slides are pinned. That can leave one cell's modulus a fifth too high. The moduli are Voigt's averages, an upper bound. Neighbours are counted within 1.32 times the cation's usual distance to its three nearest anions, and their means are over the cations. The mean bond length averages each kind of bond's median. The formation energy is from the elements' crystals and molecules, whose runs had their own cutoff and k-meshes, with no correction. The electrons' responses are plain r²SCAN's. The spectrum is of independent electrons on a finer mesh, with the empty bands raised by HSE06's shift. Tauc's line is fitted where α is 30,000 to 200,000 per cm, and no gap is given where it ends well below the cells' lowest transitions. The index is at 633 nm, from ε∞ in a finite field, with that spectrum's dispersion.", "check_against_measurements": {"summary": "Against measurements on dense films and bulk glasses of oxides and oxynitrides, this method's mean error, and its root-mean-square error in a change, were: density 1% low and 5% (45 cases); Young's modulus 18% low and 21% (29 cases); index 1% high and 3% (34 cases); dielectric constant κ 3% low and 37% (76 cases); Tauc gap 13% low and 23% (31 cases, and 1 with no value). Over amorphous materials of all sorts, they were 1% high and 2% for 50 bond lengths, and 1% high and 13% for 53 coordination numbers. No formation energy or thermal conductivity was compared.", "properties": {"density": {"bar": "met", "least_change_taken_as_resolved": "12%"}, "Young's modulus": {"bar": "missed, with an error in a change of 21% (23% among films), against a bar of 11% and 64% for predicting no change", "least_change_taken_as_resolved": "26%"}, "refractive index": {"bar": "missed, with an error in a change of 4.1% among films, against a bar of 3.5% and 19% for predicting no change", "least_change_taken_as_resolved": "7%"}, "dielectric constant κ": {"bar": "missed, with an error in a change of 37% (45% among films), against a bar of 15% and 90% for predicting no change", "least_change_taken_as_resolved": "57%"}, "Tauc gap": {"bar": "missed, with an error in a change of 23%, against a bar of 9% and 39% for predicting no change", "least_change_taken_as_resolved": "26%"}, "mean bond length": {"bar": "missed, with an error in a change of 2.7% among films, against a bar of 2% and 22% for predicting no change", "least_change_taken_as_resolved": "4%"}, "mean coordination number": {"bar": "missed, with an error in a change of 13% (15% among films), against a bar of 10% and 69% for predicting no change", "least_change_taken_as_resolved": "17%"}}}, "atoms_in_the_cell": {"La": 2, "O": 68, "Si": 6, "Ta": 14, "Ti": 9}, "density_g_per_cm3": 5.857, "youngs_modulus_gpa": 87.638, "mean_coordination": 5.484, "mean_bond_length_angstrom": 1.955, "formation_energy_ev_per_atom": -3.12, "bulk_modulus_gpa": 81.528, "shear_modulus_gpa": 33.175, "failures": [], "structure_from_the_learned_potential": {"cubic_cell_side_angstrom": 10.845, "positions_angstrom": {"La": [[3.547, 2.476, 10.066], [4.656, 5.774, 5.03]], "O": [[10.694, 0.765, 3.543], [1.436, 6.199, 3.213], [2.24, 8.224, 9.833], [7.793, 2.741, 8.445], [7.372, 10.825, 7.379], [5.129, 10.441, 2.46], [8.046, 5.797, 5.519], [2.104, 4.415, 5.237], [8.886, 1.483, 6.173], [6.831, 9.719, 0.303], [6.93, 7.869, 9.331], [7.899, 7.952, 7.022], [2.34, 1.92, 3.9], [2.772, 5.942, 0.627], [0.678, 9.908, 10.245], [5.787, 5.875, 1.211], [9.526, 2.388, 1.288], [9.7, 3.813, 7.197], [0.508, 9.301, 3.364], [6.439, 5.238, 3.611], [7.862, 7.041, 0.793], [4.35, 8.374, 5.724], [9.195, 10.22, 1.413], [7.02, 3.634, 1.782], [5.512, 4.158, 6.646], [2.982, 9.809, 3.924], [0.56, 5.638, 7.005], [0.508, 8.768, 7.907], [4.456, 8.801, 0.019], [1.78, 7.584, 5.256], [10.253, 4.495, 4.632], [4.234, 3.679, 1.152], [2.302, 10.301, 6.917], [6.44, 7.584, 4.388], [7.289, 5.532, 8.245], [8.777, 5.77, 2.727], [5.94, 3.905, 10.215], [2.529, 0.366, 9.419], [3.606, 4.718, 3.295], [6.019, 1.777, 5.678], [0.468, 3.44, 9.437], [6.787, 1.211, 1.234], [3.102, 7.049, 7.692], [9.208, 8.95, 9.917], [2.052, 0.313, 1.446], [0.192, 4.857, 1.575], [0.796, 2.273, 5.912], [5.141, 2.315, 8.222], [3.812, 7.457, 3.437], [0.921, 6.192, 9.425], [9.502, 4.798, 10.444], [4.832, 6.499, 9.798], [4.458, 0.393, 0.148], [8.466, 0.557, 9.938], [5.895, 8.152, 2.093], [10.126, 7.183, 5.066], [8.018, 0.536, 3.535], [8.521, 8.29, 3.203], [10.474, 0.836, 8.14], [3.472, 2.396, 6.185], [8.416, 2.917, 4.08], [8.818, 9.716, 5.213], [2.294, 8.636, 1.532], [3.08, 4.498, 8.955], [6.004, 10.05, 4.947], [1.746, 3.099, 0.987], [10.635, 7.406, 0.692], [9.47, 6.749, 8.746]], "Si": [[5.0, 2.594, 6.638], [7.883, 7.031, 8.349], [5.765, 10.843, 1.016], [2.2, 2.793, 5.287], [8.457, 10.054, 10.812], [5.741, 4.243, 0.961]], "Ta": [[4.983, 9.009, 3.716], [2.809, 9.797, 0.086], [2.749, 8.471, 6.564], [2.38, 4.722, 1.935], [10.469, 4.89, 8.573], [8.334, 7.718, 5.205], [7.331, 0.388, 5.512], [9.462, 10.005, 3.284], [2.99, 6.217, 9.504], [1.038, 10.564, 8.391], [1.663, 0.25, 3.229], [0.096, 8.044, 9.733], [0.661, 5.83, 5.148], [5.927, 7.604, 0.061]], "Ti": [[6.462, 3.902, 8.469], [2.033, 7.992, 3.169], [9.513, 6.068, 1.001], [10.789, 3.438, 0.463], [7.027, 6.766, 2.59], [9.945, 2.858, 5.664], [8.006, 2.134, 2.242], [8.162, 4.712, 4.089], [8.556, 1.107, 8.211]]}}, "structure_relaxed_by_dft": {"cubic_cell_side_angstrom": 10.845, "positions_angstrom": {"La": [[3.533, 2.495, 10.021], [4.59, 5.746, 5.033]], "O": [[10.708, 0.763, 3.599], [1.418, 6.185, 3.191], [2.234, 8.234, 9.832], [7.809, 2.762, 8.454], [7.365, 10.829, 7.383], [5.038, 10.408, 2.426], [8.06, 5.809, 5.54], [2.119, 4.427, 5.25], [8.879, 1.492, 6.175], [6.82, 9.724, 0.309], [6.936, 7.873, 9.35], [7.923, 7.982, 7.036], [2.341, 1.936, 3.896], [2.743, 5.932, 0.599], [0.681, 9.918, 10.252], [5.759, 5.886, 1.228], [9.514, 2.372, 1.306], [9.709, 3.798, 7.198], [0.52, 9.301, 3.36], [6.441, 5.23, 3.63], [7.868, 7.004, 0.808], [4.395, 8.362, 5.707], [9.192, 10.233, 1.426], [7.012, 3.645, 1.771], [5.551, 4.158, 6.621], [2.964, 9.785, 3.988], [0.534, 5.635, 6.998], [0.471, 8.777, 7.913], [4.444, 8.81, 0.055], [1.821, 7.544, 5.236], [10.257, 4.47, 4.651], [4.22, 3.68, 1.132], [2.28, 10.322, 6.892], [6.446, 7.561, 4.391], [7.317, 5.544, 8.237], [8.775, 5.757, 2.764], [5.948, 3.935, 10.207], [2.518, 0.377, 9.402], [3.591, 4.704, 3.284], [6.034, 1.769, 5.654], [0.472, 3.443, 9.44], [6.758, 1.198, 1.277], [3.102, 7.1, 7.668], [9.216, 8.952, 9.958], [2.063, 0.321, 1.456], [0.193, 4.809, 1.6], [0.829, 2.268, 5.948], [5.169, 2.32, 8.208], [3.806, 7.447, 3.409], [0.924, 6.191, 9.412], [9.501, 4.792, 10.459], [4.826, 6.514, 9.794], [4.448, 0.41, 0.112], [8.441, 0.572, 9.951], [5.933, 8.162, 2.104], [10.138, 7.185, 5.051], [8.032, 0.54, 3.54], [8.535, 8.282, 3.225], [10.446, 0.849, 8.139], [3.502, 2.413, 6.169], [8.411, 2.91, 4.075], [8.83, 9.726, 5.217], [2.279, 8.649, 1.528], [3.107, 4.524, 8.888], [6.037, 10.043, 4.899], [1.744, 3.073, 0.957], [10.654, 7.36, 0.702], [9.482, 6.765, 8.775]], "Si": [[5.032, 2.595, 6.623], [7.898, 7.052, 8.359], [5.734, 10.838, 1.014], [2.215, 2.801, 5.288], [8.448, 10.068, 10.828], [5.73, 4.253, 0.955]], "Ta": [[4.994, 8.984, 3.704], [2.801, 9.833, 0.085], [2.772, 8.511, 6.512], [2.369, 4.702, 1.905], [10.459, 4.892, 8.581], [8.329, 7.719, 5.209], [7.356, 0.385, 5.5], [9.478, 10.008, 3.294], [2.979, 6.242, 9.469], [1.015, 10.566, 8.377], [1.676, 0.243, 3.248], [0.097, 8.042, 9.748], [0.658, 5.839, 5.142], [5.918, 7.613, 0.067]], "Ti": [[6.477, 3.922, 8.466], [2.023, 7.974, 3.144], [9.505, 6.046, 1.021], [10.782, 3.405, 0.464], [7.019, 6.734, 2.604], [9.974, 2.841, 5.676], [7.989, 2.136, 2.256], [8.163, 4.699, 4.125], [8.535, 1.106, 8.219]]}}, "run_times": ["melt and quench on the learned potential PET-MAD-S 1.6 (with VASP's single points, to correct its pressure), 6 runs (96 to 102 atoms): 5,563 to 8,543 s each on 4 vCPUs (AMD EPYC, Intel Xeon).", "r²SCAN+rVV10 relaxation in VASP, 6 runs (96 to 102 atoms): 880 to 2,729 s each on 16 vCPUs (AMD EPYC).", "r²SCAN response to a field in VASP, 4 runs (96 to 102 atoms): 1,698 to 3,211 s each on 16 vCPUs (AMD EPYC, Intel Xeon).", "r²SCAN+rVV10 force constants in VASP, 4 runs (96 to 102 atoms): 815 to 1,132 s each on 16 vCPUs (AMD EPYC, Intel Xeon).", "r²SCAN+rVV10 elastic constants in VASP, 6 runs (96 to 102 atoms): 1,211 to 3,694 s each on 16 vCPUs (AMD EPYC).", "HSE06 levels in VASP, 4 runs (96 to 102 atoms): 177 to 398 s each on 16 vCPUs (AMD EPYC, Intel Xeon).", "r²SCAN optical spectrum in VASP, 4 runs (96 to 102 atoms): 564 to 1,026 s each on 16 vCPUs (AMD EPYC, Intel Xeon).", "r²SCAN response to a field in VASP (again, by damped steps, as the Born charges had missed their sum rule) (102 atoms): 4,417 s on 16 vCPUs (AMD EPYC)."]}